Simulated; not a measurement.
{"material": "amorphous SiO₂/largely crystalline HfO₂ with an oxide layer of 75% Tm and 25% In", "family": "dipole layers between amorphous silica and largely crystalline hafnia", "design": {"dopant": "Tm", "codopant": "In", "share": 25}, "added_cations_1e14_per_cm2": {"In": 1.81, "Tm": 5.44}, "method": "Learned potentials made this structure. NEP89 quenched the two films, and PET-MAD relaxed them, and then, with every mass set to 25 u, melted the middle of the stack at 5000 K, held it at 3200 K for 4.5 ps, cooled it to 1400 K in 9 ps and then to 100 K, and relaxed it. r²SCAN in our DFT code at 500 eV (PAW, Γ point, dipole correction) then relaxed it for up to 12 steps, towards 0.12 eV/Å. Atoms tagged 0 stayed where the potentials put them, and those tagged 2 moved as one body. The undoped stacks' and crystalline oxides' values were calculated beforehand in our DFT code, with the same PAW files. A threshold shift is the vacuum step of a blank, which is the same stack with a layer of HfO₂, less this stack's. The learned potential is poor for open 4f shells, so it melted Lu in place of Tm, and only the DFT relaxation tells the two apart. There Tm is trivalent, with its 4f electrons held in the core, so their levels are left out of the gap.", "check_against_measurements": "This method missed its check: for six elements, differences between mean shifts were 0.32 V off, where 0.25 was allowed and predicting no change gives 0.44. That supports a large change's direction, and not its size. The other quantities are unchecked. No measured shift was compared for In. No measured shift was compared for Tm.", "limits": "There is no silicon channel, gate metal or fixed charge, and the layer was put at the interface by hand. The potentials have no explicit long-range electrostatics. PET-MAD's energies favour large dipoles more than r²SCAN's do, so it probably exaggerates differences between layers. The slab's free faces can set its gap. The melt's height is fixed by an assumed volume for each oxide, which the added thickness mostly repeats.", "note": "This is one small glass. Its step scatters from glass to glass by 0.6 to 1.2 V, depending on the layer, so only the mean of many is a prediction. A state's shares are as our DFT code divides it among the atoms, and another division would give other shares.", "caution": "Some of these results are doubtful; see the notes after them.", "zero_of_the_shifts": "The blank only adds HfO₂ to HfO₂, which should shift nothing, yet its vacuum step lies 0.26 ± 0.05 V from that of the stack with no layer, for an unknown cause. So the zero of these shifts is unsure by about that much, and those from the blank were mostly more negative than the measured ones. This layer's mean shift is negative from the blank and positive from the stack with no layer, so the calculation doesn't show which way it moves a threshold.", "threshold_shift_of_all_cells_V": {"mean": -0.171, "standard_error": 0.075, "cells": 128, "mean_from_the_stack_with_no_layer": 0.094}, "r2SCAN": {"vacuum_step_hafnia_less_silica_eV": -1.475, "slab_gap_eV": 3.446, "highest_filled_state_shares": {"Si": 0.02, "O": 0.95, "Hf": 0.02, "In": 0.0, "Tm": 0.02}, "lowest_empty_state_shares": {"Si": 0.08, "O": 0.53, "Hf": 0.01, "In": 0.37, "Tm": 0.01}, "threshold_shift_V": 0.228, "largest_force_left_eV_per_angstrom": 0.172, "dopants": {"In": {"effective_coordination_number": 3.77, "oxygen_bond_angstrom": 2.053, "share_of_its_oxygens_on_Si": 0.88, "share_of_its_oxygens_on_Hf": 0.0}, "Tm": {"effective_coordination_number": 5.35, "oxygen_bond_angstrom": 2.231, "share_of_its_oxygens_on_Si": 0.52, "share_of_its_oxygens_on_Hf": 0.67}}, "Si_O_Si_bridges": 38, "oxygens_on_one_Si": 20, "O_O_bonds": 0}, "structure_from_the_learned_potentials": {"cell_angstrom": [10.5, 10.5, 29.0], "elements": "Si O O O O O O Si O Si O O Si O Si Si O O O O O O O Si O Si Si Si O Si O O Si O Si O O O Si Si O O O O O O Si Si O O O O O O Si Si O O O O O Si Si O O O O Si O Si O Si Hf O O Hf O O Hf Hf Hf O O Hf O O Hf O O O O O O Hf Hf O O Hf O O O O O O O O Hf O O Hf O O Hf Hf O O Hf O O O O O O Hf O Hf O O O Hf O O O Hf Hf Hf Hf O O O O O Hf Hf In O O O Tm In O Tm O Tm O O O Tm Tm O O O O Tm", "tags": "11101010101011101001100101010110001111101001011000011100110100110100000121111222111222112121221211121112111222122122121122212111121221212121222211111111111111111111", "positions_angstrom": [[6.528, 3.914, 11.7], [5.109, 7.558, 16.234], [7.24, 7.996, 14.072], [4.388, 4.452, 6.106], [2.542, 4.708, 12.649], [7.135, 4.186, 6.038], [8.676, 7.914, 11.852], [8.097, 5.47, 6.414], [9.855, 0.485, 19.875], [2.338, 1.19, 5.85], [6.297, 1.369, 9.872], [5.652, 2.505, 7.483], [5.184, 8.057, 9.672], [4.754, 6.747, 10.482], [3.058, 1.24, 14.894], [0.326, 8.301, 8.475], [1.808, 0.206, 10.892], [5.387, 7.601, 8.083], [7.51, 8.94, 7.016], [6.078, 10.034, 15.495], [7.548, 6.484, 9.964], [2.685, 3.723, 7.818], [7.8, 0.941, 7.607], [0.725, 1.453, 10.919], [9.202, 10.196, 5.461], [7.484, 0.352, 14.936], [0.176, 9.542, 5.792], [1.56, 3.569, 13.247], [9.549, 5.746, 5.713], [4.758, 1.749, 10.662], [0.349, 4.335, 14.079], [5.148, 8.707, 5.821], [6.307, 1.23, 8.255], [0.181, 9.492, 7.407], [2.473, 9.223, 10.568], [2.219, 2.498, 14.283], [1.587, 8.553, 9.384], [9.407, 8.293, 9.361], [7.347, 5.143, 9.14], [5.132, 10.328, 6.078], [2.391, 0.71, 16.288], [1.743, 5.409, 5.878], [5.978, 4.854, 8.319], [7.411, 4.032, 10.308], [0.517, 6.892, 7.685], [3.607, 1.924, 9.522], [8.133, 7.922, 10.316], [0.481, 6.482, 6.111], [0.49, 7.967, 5.325], [2.345, 2.781, 5.392], [3.814, 0.568, 5.532], [4.81, 0.619, 11.764], [2.426, 8.277, 11.848], [9.717, 0.852, 10.922], [2.765, 4.144, 6.248], [6.256, 7.944, 6.753], [7.266, 0.083, 13.328], [4.021, 9.212, 9.929], [8.501, 5.274, 7.989], [7.359, 1.94, 15.288], [6.557, 0.323, 5.415], [7.849, 10.387, 6.346], [5.633, 9.003, 16.672], [8.704, 5.9, 13.873], [1.267, 0.123, 5.22], [1.01, 2.339, 9.556], [5.297, 0.058, 7.703], [2.272, 2.344, 8.563], [1.971, 1.234, 7.433], [5.749, 4.013, 6.929], [7.004, 6.656, 6.134], [8.63, 7.514, 13.436], [9.963, 2.232, 23.344], [9.324, 4.519, 16.324], [9.547, 2.23, 18.058], [0.826, 5.799, 19.718], [1.842, 7.56, 20.164], [3.565, 3.981, 23.771], [2.123, 7.48, 22.249], [4.714, 5.729, 23.337], [3.13, 3.88, 18.357], [7.101, 7.576, 20.113], [4.422, 9.54, 17.644], [9.962, 5.732, 23.353], [5.963, 5.73, 21.752], [6.005, 0.479, 23.719], [0.384, 2.253, 19.632], [6.612, 4.478, 15.445], [8.814, 7.483, 23.78], [7.018, 0.464, 19.945], [8.817, 0.488, 23.779], [4.636, 4.112, 19.682], [8.815, 3.98, 23.774], [4.712, 9.227, 23.343], [0.521, 9.232, 19.639], [0.713, 9.225, 21.768], [6.905, 2.499, 17.925], [8.483, 3.953, 18.066], [9.88, 7.254, 19.57], [0.756, 3.983, 23.717], [2.099, 5.648, 18.153], [1.406, 7.171, 15.944], [1.873, 3.989, 20.173], [3.241, 9.228, 21.955], [4.681, 7.33, 19.215], [1.837, 0.422, 20.016], [5.572, 9.189, 19.658], [8.492, 2.233, 21.955], [0.757, 0.482, 23.718], [7.378, 7.482, 22.246], [0.908, 2.545, 12.119], [3.565, 7.48, 23.77], [9.964, 9.231, 23.355], [5.915, 5.736, 19.677], [8.492, 9.234, 21.968], [3.237, 5.73, 21.954], [5.563, 3.02, 16.31], [0.72, 2.231, 21.762], [1.825, 2.312, 18.251], [4.384, 2.12, 18.01], [0.711, 5.735, 21.766], [3.244, 2.229, 21.961], [6.006, 3.987, 23.718], [5.735, 2.193, 19.643], [3.566, 0.478, 23.774], [8.378, 7.541, 18.314], [9.925, 4.295, 19.416], [7.147, 3.904, 20.097], [6.832, 9.028, 17.86], [7.38, 0.483, 22.251], [4.498, 0.388, 19.815], [8.49, 5.733, 21.965], [6.005, 7.476, 23.714], [10.371, 6.004, 15.247], [7.376, 3.983, 22.246], [2.96, 0.521, 18.222], [4.712, 2.23, 23.35], [9.58, 9.258, 18.091], [5.966, 2.236, 21.767], [9.285, 7.169, 16.605], [0.756, 7.482, 23.727], [5.966, 9.226, 21.761], [2.127, 3.98, 22.245], [2.129, 0.479, 22.247], [3.432, 6.474, 12.052], [1.735, 9.2, 17.961], [6.694, 8.777, 10.185], [8.762, 10.317, 15.779], [5.996, 6.358, 14.437], [7.847, 1.049, 11.59], [4.53, 1.906, 15.149], [3.049, 7.448, 17.388], [7.324, 5.755, 18.198], [4.968, 9.607, 13.263], [10.018, 7.934, 14.208], [6.286, 5.132, 12.681], [5.118, 3.208, 11.278], [8.402, 0.52, 18.225], [0.037, 8.962, 16.107], [4.269, 4.493, 16.848], [3.264, 10.406, 14.038], [7.529, 2.866, 12.513], [4.557, 7.494, 13.448], [8.282, 3.784, 14.391]]}, "structure_after_r2SCAN": {"cell_angstrom": [10.5, 10.5, 29.0], "elements": "Si O O O O O O Si O Si O O Si O Si Si O O O O O O O Si O Si Si Si O Si O O Si O Si O O O Si Si O O O O O O Si Si O O O O O O Si Si O O O O O Si Si O O O O Si O Si O Si Hf O O Hf O O Hf Hf Hf O O Hf O O Hf O O O O O O Hf Hf O O Hf O O O O O O O O Hf O O Hf O O Hf Hf O O Hf O O O O O O Hf O Hf O O O Hf O O O Hf Hf Hf Hf O O O O O Hf Hf In O O O Tm In O Tm O Tm O O O Tm Tm O O O O Tm", "tags": "11101010101011101001100101010110001111101001011000011100110100110100000121111222111222112121221211121112111222122122121122212111121221212121222211111111111111111111", "positions_angstrom": [[6.623, 3.773, 11.732], [5.014, 7.749, 16.097], [7.056, 7.784, 14.01], [4.388, 4.452, 6.106], [2.374, 4.648, 12.049], [7.135, 4.186, 6.038], [8.509, 8.084, 11.753], [8.097, 5.47, 6.414], [9.841, 0.849, 19.49], [2.338, 1.19, 5.85], [6.255, 1.362, 9.865], [5.652, 2.505, 7.483], [5.182, 8.202, 9.592], [4.824, 6.992, 10.573], [3.033, 1.33, 14.591], [0.326, 8.301, 8.475], [1.77, 0.272, 10.756], [5.387, 7.601, 8.083], [7.51, 8.94, 7.016], [5.988, 10.132, 15.186], [7.462, 6.584, 9.879], [2.685, 3.723, 7.818], [7.8, 0.941, 7.607], [0.607, 1.448, 10.75], [9.202, 10.196, 5.461], [7.384, 0.419, 14.636], [0.176, 9.542, 5.792], [1.466, 3.601, 12.902], [9.549, 5.746, 5.713], [4.721, 1.732, 10.671], [0.433, 4.452, 13.843], [5.148, 8.707, 5.821], [6.307, 1.23, 8.255], [0.181, 9.492, 7.407], [2.513, 9.342, 10.46], [2.298, 2.547, 13.807], [1.527, 8.478, 9.499], [9.383, 8.298, 9.292], [7.334, 5.192, 9.132], [5.132, 10.328, 6.078], [2.301, 1.048, 16.009], [1.743, 5.409, 5.878], [5.978, 4.854, 8.319], [7.4, 4.136, 10.339], [0.517, 6.892, 7.685], [3.59, 1.975, 9.529], [8.074, 8.015, 10.203], [0.481, 6.482, 6.111], [0.49, 7.967, 5.325], [2.345, 2.781, 5.392], [3.814, 0.568, 5.532], [4.654, 0.542, 11.694], [2.787, 8.52, 11.823], [9.677, 0.731, 10.622], [2.765, 4.144, 6.248], [6.256, 7.944, 6.753], [7.296, -0.054, 13.091], [3.968, 9.315, 9.669], [8.501, 5.274, 7.989], [7.249, 2.017, 14.946], [6.557, 0.323, 5.415], [7.849, 10.387, 6.346], [5.57, 9.212, 16.431], [8.88, 6.0, 13.567], [1.267, 0.123, 5.22], [0.957, 2.4, 9.465], [5.297, 0.058, 7.703], [2.272, 2.344, 8.563], [1.971, 1.234, 7.433], [5.749, 4.013, 6.929], [7.004, 6.656, 6.134], [8.487, 7.59, 13.308], [9.908, 2.54, 22.982], [9.528, 4.737, 15.995], [9.492, 2.557, 17.652], [0.778, 6.079, 19.345], [1.831, 7.85, 19.755], [3.51, 4.289, 23.408], [2.068, 7.788, 21.886], [4.658, 6.037, 22.974], [3.123, 4.195, 17.826], [7.07, 7.883, 19.785], [4.362, 9.834, 17.346], [9.906, 6.04, 22.99], [5.908, 6.038, 21.39], [5.95, 0.787, 23.356], [0.303, 2.666, 19.233], [6.978, 4.498, 15.663], [8.758, 7.791, 23.417], [6.982, 0.751, 19.632], [8.762, 0.796, 23.416], [4.587, 4.464, 19.16], [8.759, 4.288, 23.412], [4.657, 9.535, 22.98], [0.466, 9.56, 19.306], [0.658, 9.533, 21.405], [6.88, 2.638, 17.626], [8.364, 4.252, 17.518], [9.847, 7.584, 19.335], [0.701, 4.291, 23.355], [2.066, 5.914, 17.74], [1.449, 7.5, 15.584], [1.819, 4.309, 19.802], [3.186, 9.536, 21.592], [4.643, 7.648, 18.936], [1.821, 0.7, 19.692], [5.531, 9.505, 19.347], [8.437, 2.541, 21.593], [0.702, 0.79, 23.355], [7.323, 7.79, 21.883], [0.608, 2.524, 11.974], [3.51, 7.788, 23.407], [9.909, 9.539, 22.992], [5.89, 6.057, 19.331], [8.436, 9.542, 21.606], [3.182, 6.038, 21.591], [5.577, 3.017, 15.977], [0.664, 2.539, 21.399], [1.806, 2.643, 17.924], [4.362, 2.385, 17.616], [0.656, 6.043, 21.403], [3.188, 2.537, 21.598], [5.951, 4.295, 23.355], [5.693, 2.487, 19.303], [3.51, 0.786, 23.411], [8.392, 7.829, 18.03], [9.847, 4.655, 18.947], [7.052, 4.2, 19.749], [6.79, 9.285, 17.565], [7.324, 0.791, 21.888], [4.463, 0.723, 19.485], [8.435, 6.041, 21.602], [5.95, 7.784, 23.351], [10.461, 6.226, 14.957], [7.321, 4.291, 21.883], [2.898, 0.827, 17.915], [4.657, 2.538, 22.987], [9.538, 9.539, 17.786], [5.911, 2.544, 21.404], [9.418, 7.331, 16.422], [0.7, 7.79, 23.364], [5.911, 9.534, 21.398], [2.072, 4.288, 21.882], [2.073, 0.787, 21.884], [3.346, 6.425, 11.878], [1.662, 9.536, 17.62], [6.686, 8.938, 10.021], [8.658, 10.479, 15.538], [5.777, 6.203, 14.634], [7.858, 0.87, 11.396], [4.531, 1.932, 14.779], [2.951, 7.808, 17.167], [7.298, 6.084, 17.876], [4.557, 9.324, 13.026], [9.848, 8.18, 14.017], [6.487, 4.81, 12.952], [5.17, 3.145, 11.344], [8.362, 0.824, 17.876], [0.015, 9.219, 15.809], [4.293, 4.634, 16.22], [3.086, 10.361, 13.946], [7.725, 2.714, 12.327], [4.304, 7.126, 13.52], [8.398, 3.922, 14.114]]}, "notes_on_the_results": {"known_limit": "Where our DFT code holds a lanthanide's 4f shell in the core, it uses pslibrary's PAW files with an added f projector. That projector was set by agreement with VASP, so a repeat in VASP isn't wholly independent. "}, "run_times": ["melt and quench of 2 cells with the learned potential PET-MAD, 64 runs (164 atoms): 2,062 to 6,628 s each on 4 vCPUs (AMD EPYC, Intel Xeon).", "r²SCAN relaxation in our DFT code, 128 runs (164 atoms): 166 to 1,168 s each on 16 vCPUs (AMD EPYC, Intel Xeon).", "HSE06 single point in our DFT code, 4 runs (164 atoms): 522 to 1,091 s each on 16 vCPUs (AMD EPYC, Intel Xeon)."]}